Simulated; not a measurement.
{"formula": "Cs2As2OF10", "space_group": "P2_1/m", "property": "lattice thermal conductivity", "of": {"temperature_K": 300}, "method": {"name": "harmonic phonons by finite displacements in r²SCAN", "program": "Our DFT code for the forces and phonopy 4.13 for the interpolation, with our own scripts for the force constants and sums", "known_error": "In our tests of r²SCAN, 11 of 136 crystals with a measured structure had an imaginary mode, and in 7 crystals whose lowest mode was at 20i to 73i cm⁻¹, VASP's lay within 9 cm⁻¹ of it."}, "notes": ["Wavevectors q are in the reciprocal axes of the conventional cell.", "The remaining notes are on the crystal's structure and ground state.", "The gap of a halide in r²SCAN is typically 25 to 35% too narrow, by our tests."], "caution": "Some of these results are doubtful; see the notes after them.", "structure": {"cell": {"a": 5.596, "b": 10.686, "c": 9.134, "beta": 104.79}, "sites": [["Cs", "4f", 0.1812, 0.0138, 0.2536], ["As", "2e", 0.2747, 0.25, 0.6147], ["As", "2e", 0.4885, 0.25, 0.981], ["O", "2e", 0.5037, 0.25, 0.7888], ["F", "2e", 0.0215, 0.25, 0.6923], ["F", "2e", 0.0658, 0.25, 0.4344], ["F", "2e", 0.4872, 0.25, 0.173], ["F", "2e", 0.5115, 0.25, 0.5226], ["F", "4f", 0.2664, 0.0846, 0.6079], ["F", "4f", 0.2623, 0.133, 0.9528], ["F", "4f", 0.2809, 0.6352, 0.9778]], "relaxed_in": "r²SCAN", "starting_structure": "a calculated one from the Materials Project"}, "values": {"conductivity_W_per_m_K": null}, "ground_state": {"method": "r²SCAN", "program": "our DFT code", "energy_above_hull_meV_per_atom": 3, "magnetic_order": "none"}, "notes_on_the_results": {"notes": ["No conductivity was calculated, since the Boltzmann equation needs every phonon to be real.", "There are imaginary modes at 2 of the 8 wavevectors that were calculated. The lowest calculated mode is 21i cm⁻¹ at q = (0, 0, 1/2). It has 93% of its kinetic energy on F. F moves furthest. So the crystal would probably distort at 0 K, unless zero-point motion prevents it. Heat can make such a structure stable, which harmonic phonons can't show."]}, "run_times": {"this_property": ["Our DFT code, r²SCAN single point (30 atoms, 32 k-points): 55 s on 4 vCPUs (Intel Xeon).", "Our DFT code, r²SCAN single point, 222 runs: from 7 s (30 atoms, 32 k-points) to 2.1 min (60 atoms, 16 k-points) on 16 vCPUs, summing to 2.2 h.", "Our DFT code, r²SCAN DFPT permittivity and Born charges with their ground state (30 atoms, 24 k-points, further k-points of its own for the field's response): 38 s on 16 vCPUs (Intel Xeon).", "phonopy, phonon spectrum and thermal properties from given force constants (30 atoms): 10 s on 4 vCPUs (AMD EPYC).", "phonopy, phonon density of states from given force constants (30 atoms): 4 s on 4 vCPUs (AMD EPYC).", "Together these used 35 vCPU-hours."]}}